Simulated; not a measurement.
{"formula": "YBiO4", "space_group": "P2/c", "property": "vacancy", "of": {"defect": "Bi vacancy", "charge": 0}, "method": {"name": "r²SCAN supercell, relaxed in a fixed cell", "program": "dft", "known_error": "In 25 pure metals the vacancy's energy was 0.3 eV from the measured one on average and up to 1.1 eV off, and five vacancies other than O's in compounds with a gap were 0.2 to 1.1 eV too low; no alloy or metallic compound was checked, and of magnetic compounds only two oxides, whose O vacancies were 0.3 and 0.9 eV too high."}, "notes": ["It is in a supercell of 96 atoms that repeats every 11.0 Å.", "In the compound the chemical potential of Bi is at most its element's, and wherever it is lower, the vacancy costs less by as much.", "Only the neutral defect was calculated, though in a crystal with a gap a charged one may cost less.", "The values leave out spin–orbit coupling.", "The remaining notes are on the crystal's structure and ground state.", "The gap in r²SCAN is typically 20 to 30% too narrow, by our tests."], "caution": "Some of these results are doubtful; see the notes after them.", "values": {"formation_energy_with_its_atom_put_in_its_element_eV": 6.56, "the_same_with_no_atom_moved_eV": 11.0, "element_as": "rhombohedral Bi (space group R-3m)", "change_of_net_moment_muB": 1.0}, "structure": {"cell": {"a": 5.251, "b": 5.509, "c": 5.469, "beta": 94.39}, "sites": [["Y", "2e", 0, 0.2341, 0.25], ["Bi", "2f", 0.5, 0.7147, 0.25], ["O", "4g", 0.2442, 0.0593, 0.5709], ["O", "4g", 0.2529, 0.4508, 0.9779]], "relaxed_in": "r²SCAN", "starting_structure": "a calculated one, made by putting other elements into a structure from the Materials Project or the Crystallography Open Database and relaxing it with the learned potential PET-OMat"}, "ground_state": {"method": "r²SCAN", "program": "dft", "energy_above_hull_meV_per_atom": 0, "magnetic_order": "none"}, "notes_on_the_results": {"notes": ["Those differ slightly, which adds to the error of any difference between the runs, and can by itself fail a check.", "Relaxing moves the nearest atoms: 6 O by between 1.29 Å inwards and 0.37 Å outwards. That counts only the distance from the site, and the whole move is up to 2.36 Å. The distances that shorten by 0.4 Å or more, to under 3.6 Å, are 1 O–O from 3.20 to 1.33 Å, 1 O–O from 3.44 to 1.35 Å, 1 O–Y from 5.31 to 3.38 Å, 1 O–Y from 4.33 to 3.39 Å, 1 O–Y from 4.56 to 3.40 Å, 1 O–Y from 5.59 to 3.43 Å and 2 more, which may include new bonds.", "The crystal's gap in r²SCAN is 1.18 eV, and the vacancy leaves 2.0 electrons in it, about 0.4 eV above the valence band.", "A learned potential (PET-OMat) gave DFT its first guess. It also pushed the atoms around this vacancy to look for other minima, and the lowest that it reached in that way led DFT to the form that counts. Such a search can miss a still lower one. Seven further starting structures for DFT had a new bond between two of the vacancy's anions, or one anion moved into the empty site. Those gave no clearly lower form. Also relaxed: the same site from a starting structure with bonded anions, 0.27 eV higher (its largest move is O's 2.30 Å, its shortest new contact is O–O at 1.33 Å and its highest filled level lies about 0.5 eV above the valence band); the same site from a starting structure with an anion in the empty site, 0.40 eV higher (its largest move is O's 2.00 Å, its shortest new contact is O–O at 1.28 Å and its highest filled level lies about 0.4 eV above the valence band); the same site from a starting structure with an anion in the empty site, 1.07 eV higher (its largest move is O's 2.76 Å, its shortest new contact is O–O at 1.34 Å and its highest filled level lies about 0.7 eV above the valence band); the same site from a starting structure with bonded anions, 1.46 eV higher; the same site from a starting structure with bonded anions, 2.11 eV higher; the same site from the undistorted crystal, 3.83 eV higher."]}, "run_times": {"this_property": ["The learned potential PET-OMat, relaxations of a supercell with a vacancy (95 atoms, 1 defect position): 1.9 min on 16 vCPUs (AMD EPYC).", "r²SCAN relaxation in a fixed cell, 21 runs (4 k-points): from 25 s (96 atoms, 5 steps) to 2.5 min (95 atoms, spin-polarised, 18 steps) on 16 vCPUs (AMD EPYC), summing to 26 min.", "r²SCAN single point, 20 runs (95 atoms, spin-polarised): from 27 s (4 k-points) to 89 s (16 k-points) on 16 vCPUs (AMD EPYC), summing to 13 min.", "r²SCAN single point, 2 runs (12 atoms): 8 s (32 k-points) and 14 s (128 k-points) on 4 vCPUs (AMD EPYC).", "r²SCAN single point (95 atoms, 4 k-points, spin-polarised): 2.9 min on 16 vCPUs (Intel Xeon).", "Together these used 12 vCPU-hours.", "Its runs, timed or not, include those on the perfect crystal, but not any shared ones behind its element's energy."]}}